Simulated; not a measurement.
{"formula": "ZrTiSbP", "space_group": "P6_3mc", "property": "electron–phonon coupling and superconductivity", "method": {"name": "Harmonic phonons and their coupling to the electrons by linear response in r²SCAN, without spin–orbit coupling, and then the isotropic Eliashberg equations, with an assumed μ* of 0.13, the conventional value (arXiv:cond-mat/9604124), which we take at the phonons' root mean square energy", "program": "dft", "known_error": "In our tests on 39 superconductors it gave 0.3 to 5.5 times the measured transition temperature, and typically 1.3 times, on 20 its λ was typically 1.5 times the value inferred from experiment, and a few metals that hardly superconduct, or don't, got transitions of up to 12 K."}, "notes": ["The mesh of phonons stands for a supercell 11 Å wide. The electrons' smearing of 0.4 eV, with which the phonons were calculated, can hide a weak charge-density wave. For the sums over the Fermi surface, the phonons and their coupling were interpolated onto a much denser mesh.", "A transition temperature of zero means that none was found down to 0.1 K."], "values": {"electron_phonon_coupling_lambda": 0.15, "lambda_by_the_element_that_moves": {"Zr": 0.04, "Ti": 0.05, "Sb": 0.04, "P": 0.02}, "three_lowest_branches_share_of_lambda_percent": 14, "most_strongly_coupled_share_of_the_zone_that_gives_half_of_lambda_percent": 31, "superconducting_temperature_K": 0.0, "superconducting_temperature_at_other_mu_star_K": {"0.10": 0, "0.16": 0}, "superconducting_temperature_anisotropic_K": 0.0, "sommerfeld_coefficient_with_phonon_enhancement_mJ_per_K2_per_mol_of_formula_units": 3.2, "states_of_both_spins_at_fermi_level_per_eV_per_atom": 0.29, "plasma_energy_eV": 2.3, "root_mean_square_fermi_speed_1e6_m_per_s": 0.36, "coupling_weighted_logarithmic_mean_phonon_energy_meV": 22, "coupling_weighted_root_mean_square_phonon_energy_meV": 27, "lambda_times_mean_square_phonon_energy_meV2": 100, "phonon_energy_below_which_half_of_lambda_lies_meV": 25, "highest_phonon_energy_meV": 48}, "structure": {"cell": {"a": 3.744, "c": 12.943}, "sites": [["Zr", "2b", "1/3", "2/3", 0], ["Ti", "2b", "1/3", "2/3", 0.2964], ["Sb", "2b", "1/3", "2/3", 0.6559], ["P", "2a", 0, 0, 0.3893]], "relaxed_in": "r²SCAN", "starting_structure": "a calculated one from the Open Quantum Materials Database"}, "ground_state": {"method": "r²SCAN", "program": "dft", "energy_above_hull_meV_per_atom": 9, "magnetic_order": "none"}, "notes_on_the_results": {"notes": ["With an eighth of the points on the mesh for the Fermi surface, λ comes out within 1%. The density of states on the mesh for the Fermi surface is 4% above the converged one, so λ is probably about as much too high. The figure that is given for the states at the Fermi level is the converged one, and not the mesh's. The phonons' own mesh wasn't refined. The phonons were calculated directly at none of the wavevectors that would double the primitive cell, so an instability there could be missed."]}, "run_times": {"this_property": ["r²SCAN single point, 2 runs (8 atoms): 6 s (72 k-points) and 34 s (676 k-points) on 4 vCPUs (Intel Xeon).", "r²SCAN relaxation (8 atoms, 300 k-points, 2 steps): 16 s on 4 vCPUs (Intel Xeon).", "r²SCAN DFPT electron–phonon coupling with its ground state, Boltzmann resistivity and Eliashberg equations (8 atoms, 243 k-points, 9-point q-mesh, 4,608-point fine k- and q-mesh): 46 min on 16 vCPUs (Intel Xeon).", "Together these used 12 vCPU-hours."]}}